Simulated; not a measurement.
{"formula": "EuRhTeO6", "space_group": "P-31c", "property": "Mössbauer parameters", "of": {"nucleus": "151Eu"}, "method": {"name": "r²SCAN", "program": "dft", "known_error": "In our tests its isomer shifts missed 26 measured ones by 1.3 mm/s on average, of a range of 14."}, "notes": ["The parameters are for atoms at rest. Velocities are for the γ ray of 21.54 keV. The coupling is eQVzz, for the ground level's tabulated quadrupole moment Q of +903 mb (Stone, IAEA, INDC(NDS)-0833, 2021).", "The isomer shift is against EuF₃, from the density at the nucleus by a straight line that is fitted to the measured shifts of 26 sites. It spreads the shifts of Eu(II) about half as widely again as they are measured. For Eu(III) it has held only in oxides and a fluoride. Beside Cl and Br, r²SCAN left that ion partly divalent, and its shift 4 mm/s too low. We haven't compared this nucleus's calculated couplings with measured ones.", "Spin–orbit coupling is left out, which can move the gradients at and beside Eu and Te. In our tests it moved some heavy elements' by next to nothing, and Bi's in Bi₂Se₃ by over half.", "The gradients are those of the magnetic state, whose order, uneven filling of the orbitals or slight distortion can give a site a gradient or an asymmetry that the structure's symmetry forbids.", "In a metal, Eu that is really trivalent or of intermediate valence can come out too nearly divalent, with a shift that is several mm/s too low.", "The remaining notes are on the crystal's structure and ground state.", "r²SCAN can make the volume of a compound of divalent Eu 5% too small. It also binds trivalent Eu too weakly, by about 0.6 eV for each Eu atom beyond its usual error, in our test against measurement.", "r²SCAN can choose the wrong magnetic order in a metal."], "caution": "The crystal's structure or ground state is in some doubt; see the notes after the results.", "structure": {"cell": {"a": 5.205, "c": 10.087}, "sites": [["Eu", "2b", 0, 0, 0], ["Rh", "2c", "1/3", "2/3", 0.25], ["Te", "2d", "2/3", "1/3", 0.25], ["O", "12i", 0.0116, 0.3696, 0.6429]], "relaxed_in": "r²SCAN", "starting_structure": "a guess, made by putting other elements into another crystal's structure, and relaxing or resizing it with learned potentials"}, "values": {"sites": {"Eu": {"isomer_shift_mm_per_s": -2.1, "quadrupole_coupling_mm_per_s": null}}}, "ground_state": {"method": "r²SCAN", "program": "dft", "energy_above_hull_meV_per_atom": 0, "magnetic_order": "ferromagnetic"}, "notes_on_the_results": {"notes": ["At Eu the calculation gives a quadrupole coupling eQVzz of −9.44 mm/s, from Vzz = −7.51 at 56° to its shortest bond (to O) and η = 0.63, with Vzz in 10²¹ V/m².", "No quadrupole coupling is given as a value, since the f shell isn't half full, and this calculation can't be relied on for which of its orbitals are filled.", "No hyperfine field is given, since in our tests at Eu and Gd its contact part was 3 to 8 times the whole measured field.", "The remaining notes are on the crystal's structure and ground state.", "Its Eu has a moment of about 6 μB, which marks it as trivalent, or nearly so. The real trivalent ion has no moment in its ground state, since its orbital moment, which is left out here, cancels its spin. r²SCAN also puts its one empty majority-spin 4f level at or just above the Fermi level, which closes any real gap or makes it far too narrow.", "A distortion to a lower symmetry strains the crystal by up to 0.4%, which is averaged out in the structure that is given.", "r²SCAN puts europium's filled 4f states too high, which often closes a gap, and then makes its magnetic order unreliable. In that functional the crystal's electrons nearly fill whole bands, so the real one may well be a semiconductor."]}, "run_times": {"this_property": ["r²SCAN single point with electric field gradients (18 atoms, 768 k-points, spin-polarised): 10 min on 32 vCPUs (Intel Xeon).", "r²SCAN single point with electric field gradients (18 atoms, 360 k-points, spin-polarised): 12 min on 16 vCPUs (Intel Xeon).", "Together these used 8.9 vCPU-hours."]}}